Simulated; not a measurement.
{"material": "amorphous Si₆₆Al₃₄ oxynitride with 65% N", "nominal_atomic_percent": {"Al": 14.28, "N": 37.7, "O": 20.3, "Si": 27.72}, "how_its_cells_were_made": "The learned potential PET-MAD-S 1.6 cooled 6 melts of about 100 atoms (starting temperature 3800 to 4300 K) at 83 to 95 K/ps, with its pressure corrected to DFT's, to 45% of their starting temperature, and then to 300 K in a few ps. VASP, in r²SCAN+rVV10 without spin, then relaxed each glass's atoms and volume at 0 K. Springs kept the hot anions from pairing. So fast a quench leaves more disorder than a real glass has, and the composition may really crystallise or unmix.", "cell": "Number 6 of 6. One cell's values scatter about the glass's.", "atoms_in_the_cell": {"Al": 15, "N": 37, "O": 21, "Si": 27}, "structure": {"method": "A learned potential's quench, last relaxed in r²SCAN+rVV10 by our DFT code.", "cubic_cell_side_angstrom": 10.291, "positions_angstrom": {"Al": [[3.75, 9.2, 2.62], [1.78, 5.02, 4.39], [9.07, 8.36, 2.72], [4.36, 9.27, 0.09], [6.64, 8.28, 5.82], [2.4, 8.8, 4.97], [6.46, 2.8, 4.46], [2.63, 1.71, 3.26], [5.92, 5.63, 6.49], [4.79, 2.67, 9.7], [7.08, 6.45, 1.43], [0.37, 5.86, 9.18], [6.23, 7.1, 8.8], [3.48, 5.24, 8.44], [5.73, 2.86, 7.12]], "N": [[7.13, 7.05, 7.18], [9.12, 5.35, 8.3], [7.75, 8.22, 1.51], [9.65, 0.09, 2.63], [8.18, 5.64, 2.74], [2.52, 3.6, 5.39], [1.19, 1.62, 4.37], [6.07, 6.68, 4.78], [9.11, 0.92, 5.21], [0.54, 4.49, 3.12], [8.21, 3.29, 9.71], [7.88, 0.6, 0.36], [4.62, 6.56, 7.8], [4.04, 3.5, 8.19], [4.54, 2.32, 3.6], [2.16, 2.66, 1.61], [9.18, 2.8, 1.77], [0.59, 8.1, 2.17], [4.73, 0.07, 1.61], [9.97, 7.49, 7.14], [3.3, 9.06, 8.88], [8.18, 3.41, 4.16], [3.34, 7.96, 1.16], [5.3, 6.37, 2.12], [6.92, 5.9, 9.99], [0.4, 4.64, 0.31], [4.46, 1.38, 6.82], [5.44, 3.99, 5.56], [7.21, 2.09, 6.16], [0.48, 2.09, 9.74], [1.08, 7.48, 9.82], [1.55, 10.19, 0.4], [0.44, 9.82, 8.25], [6.32, 10.03, 5.12], [3.59, 5.28, 3.93], [1.57, 1.8, 7.3], [2.46, 7.96, 6.56]], "O": [[6.94, 1.47, 2.77], [6.63, 4.4, 7.76], [10.11, 3.27, 6.11], [8.11, 9.47, 6.85], [2.28, 5.81, 1.63], [0.98, 6.21, 5.29], [6.19, 1.88, 8.81], [1.74, 5.7, 7.9], [5.34, 2.7, 1.01], [3.25, 1.58, 9.5], [8.87, 1.32, 8.14], [8.5, 5.64, 5.54], [8.32, 7.92, 4.29], [6.01, 8.72, 9.77], [8.49, 8.65, 9.21], [3.89, 5.4, 10.13], [0.72, 9.24, 4.73], [2.23, 10.2, 2.77], [3.56, 10.14, 4.81], [3.68, 7.9, 3.86], [4.97, 8.89, 6.73]], "Si": [[9.72, 3.25, 0.18], [1.61, 9.07, 9.3], [7.56, 9.15, 0.16], [7.78, 6.35, 4.25], [7.65, 0.44, 5.88], [8.77, 2.6, 5.48], [5.34, 1.57, 2.17], [3.21, 2.03, 7.74], [1.65, 7.35, 1.11], [1.9, 1.62, 0.26], [9.12, 4.14, 2.96], [9.35, 8.91, 7.85], [7.69, 4.76, 9.02], [8.41, 1.28, 1.92], [4.03, 3.8, 4.64], [0.24, 1.23, 8.29], [1.28, 2.55, 5.77], [3.78, 8.07, 7.56], [8.69, 6.34, 7.02], [4.8, 0.05, 5.84], [0.88, 9.75, 1.89], [1.23, 6.85, 6.71], [3.95, 6.3, 1.15], [0.09, 0.36, 4.31], [4.7, 6.52, 3.72], [1.37, 4.27, 1.67], [7.75, 1.73, 9.31]]}}, "density": {"method": "The volume that VASP's r²SCAN+rVV10 gave after the learned potential's quench.", "known_error": "It was 4% from the measured density (root mean square) in 45 oxide glasses and dense films.", "g_per_cm3": 3.07}, "thermal_conductivity": {"method": "Calculated by the harmonic theory of Allen and Feldman, in r²SCAN+rVV10 without spin, by our plane-wave PAW DFT code. That relaxed the cell's atoms again at its volume, to 0.003 eV/Å, and found its force constants by perturbation theory, at 500 eV and Γ. They were interpolated to 4×4×4 wavevectors, with the long-ranged forces of the Born charges. A mode's diffusivity sums its couplings to the others by the heat flux, and we gave that sum's delta function a Gaussian's standard deviation of 1.7 meV, which is four spacings of the lower half of the modes. The modes have Bose–Einstein statistics, and the structure is frozen at every temperature. Anharmonicity, the long free paths of sound waves, any electrons' heat and a film's interfaces are left out.", "known_error": "It usually reads low, and it failed its check on films. For about 55 bulk oxide glasses at room temperature, it gave a median 0.8 of the measured value, and 0.65 to 1.1 for eight in ten. About a quarter of those were measured as diffusivities, which we multiplied by our own heat capacities. For 19 oxide and nitride films the median was 0.8 too, but that range was 0.5 to 1.6, and it predicted the changes between one laboratory's films no better than assuming none. In–Zn and In–Ga–Zn oxides read 0.45 to 0.75, and no oxide of Hf or Zr could be checked. Other temperatures are nearly unchecked, and the cold values can be much lower still, as Si₃N₄'s was at 100 K.", "cautions": ["Some of these results are doubtful; see the notes after them."], "at_300_k_w_per_m_k": 1.39, "along_x_y_and_z_at_300_k_w_per_m_k": [1.49, 1.31, 1.37], "by_temperature_w_per_m_k": {"100 K": 0.516, "150 K": 0.831, "200 K": 1.07, "250 K": 1.26, "300 K": 1.39, "400 K": 1.57, "500 K": 1.68, "600 K": 1.75}, "notes_on_the_results": {"cautions": ["In this cell, halving or doubling the Gaussian changes the value at 100 K by 13%."]}}, "dielectric_response": {"method": "Perturbation theory in r²SCAN+rVV10 by our DFT code, on a shifted 2×2×2 mesh, with the ions' part from the harmonic modes at Γ. One soft mode can dominate that part in a cell.", "known_error": "These weren't themselves checked against measurements. In 356 oxide cells both constants were a median 2% above those of a method in VASP, whose static constant erred by about 25% against measured oxides. That one was 1.6 to 1.8 times too high for five of nine films with much La or Zr, and only 0.4 to 0.6 of the four highest measured constants, those of Nb₂O₅, SrTa₂O₆, LaLuO₃ and a bismuth borate.", "electronic_dielectric_constant": 3.62, "static_dielectric_constant": 8.62, "mean_born_charges_e": {"Al": 2.86, "N": -2.36, "O": -2.05, "Si": 3.23}}, "run_times": ["r²SCAN+rVV10 relaxation, perturbation theory with a field and Allen–Feldman sums in our DFT code (100 atoms): 309 s on 16 vCPUs (AMD EPYC)."]}